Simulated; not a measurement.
{"formula": "CaY3In2", "space_group": "Pmma", "property": "relaxed structure and formation energy", "method": {"name": "r²SCAN", "program": "dft", "known_error": "On alloys and other crystals with few anions or none in our tests, it missed measured formation enthalpies by 0.05 eV per atom and volumes by 1.5% on average. Its competing phases and elements may have used one too. Put on one zero, their energies agreed within 0.13 meV per atom in nine of ten, but about one magnetic run in fifty ended in another state."}, "notes": ["A learned potential took the relaxation's first steps, and DFT finished it. No distortion of lower symmetry was looked for, except any that an order of spins or orbitals brings, so the crystal may be unstable against one.", "The hull is built from a list of measured and predicted phases of these elements, in the same method. Most of those were relaxed by a learned potential and then loosely by DFT, which in a few left the potential's cell as it was.", "In our tests the cohesive energies of 22 transition metals missed by 0.4 eV per atom on average, and a compound carries its elements' errors in proportion.", "The states at the Fermi level are averaged over about 0.1 eV.", "A label such as Y1 counts that element's sites, in the structure's order.", "The formation energy is relative to fcc Ca, hcp Y (ferromagnetic in r²SCAN, unlike the real metal; the moments lower that metal by about 40 meV per Y atom) and tetragonal In.", "Our list of phases has no other structure of this formula, so none was compared.", "r²SCAN can give a metal moments that are too large, or that the real one lacks, and can choose the wrong order."], "values": {"formation_energy_eV_per_atom": -0.505, "energy_above_hull_meV_per_atom": 0, "cohesive_energy_eV_per_atom": 3.71, "band_gap_eV": 0.0, "states_at_fermi_level_per_eV_per_atom": 0.45, "unenhanced_sommerfeld_coefficient_mJ_per_K2_per_mol_of_atoms": 1.06, "density_g_per_cm3": 5.16, "volume_Å3_per_atom": 28.75, "magnetic_order": "antiferromagnetic", "kind_of_order_is_decided_in_this_method": true, "net_moment_μB_per_formula_unit": 0.0, "dimensions_of_bonding": 3, "is_polar": false, "nearest_neighbours_Å": {"Y–In": 3.1, "Ca–Ca": 3.41, "Y–Y": 3.41}, "neighbours": {"Ca": "2 Ca at 3.41 Å, 6 Y (2 at 3.55 and 4 at 3.56 Å) and 6 In (4 at 3.56 and 2 at 3.59 Å)", "Y1": "8 Y (2 at 3.41 and 6 at 3.56 Å) and 6 In (4 at 3.54 and 2 at 3.55 Å)", "Y2": "5 In (2 at 3.10, 1 at 3.11 and 2 at 3.41 Å), 2 Ca at 3.55 Å and 4 Y at 3.56 Å", "Y3": "5 In (2 at 3.13, 1 at 3.15 and 2 at 3.41 Å), 4 Ca at 3.56 Å and 2 Y at 3.56 Å", "In1": "9 Y at 3.11 to 3.54 Å and 2 Ca at 3.59 Å", "In2": "7 Y at 3.10 to 3.55 Å and 4 Ca at 3.56 Å"}, "lowest_mixture_of_other_formulas": [{"formula": "CaY5In3", "space_group": "P6_3/mcm", "share_of_atoms": 0.75, "formation_energy_eV_per_atom": -0.503, "structure_is_from": "OQMD"}, {"formula": "CaYIn", "space_group": "P6_3/mmc", "share_of_atoms": 0.25, "formation_energy_eV_per_atom": -0.513, "structure_is_from": "OQMD"}], "energy_above_that_mixture_meV_per_atom": 0}, "structure": {"cell": {"a": 6.824, "b": 5.386, "c": 9.388}, "sites": [["Ca", "2a", 0, 0, 0], ["Y", "2d", 0, 0.5, 0.5], ["Y", "2e", 0.25, 0, 0.3315], ["Y", "2f", 0.25, 0.5, 0.8324], ["In", "2e", 0.25, 0, 0.663], ["In", "2f", 0.25, 0.5, 0.1681]], "relaxed_in": "r²SCAN", "before_relaxation": {"source": "a calculated one from the Alexandria database", "space_group": "Pmma", "cell": {"a": 6.826, "b": 5.416, "c": 9.385}, "sites": [["Ca", "2a", 0, 0, 0], ["Y", "2d", 0, 0.5, 0.5], ["Y", "2e", 0.25, 0, 0.3338], ["Y", "2f", 0.25, 0.5, 0.8324], ["In", "2e", 0.25, 0, 0.6638], ["In", "2f", 0.25, 0.5, 0.1697]]}}, "notes_on_the_results": {"notes": ["The relaxed crystal is itself among the listed phases, one from Alexandria."]}, "run_times": {"relaxation_and_ground_state": ["The learned potential PET-MAD, first guess at the structure, which DFT may not use (12 atoms): 12 s on 4 vCPUs (AMD EPYC).", "r²SCAN single point, 4 runs (12 atoms): from 15 s (96 k-points, light settings) to 39 s (96 k-points, spin-polarised, light settings) on 4 vCPUs (AMD EPYC), summing to 2.0 min.", "r²SCAN single point, 13 runs (spin-polarised): from 12 s (12 atoms, 126 k-points, light settings) to 2.0 min (24 atoms, 144 k-points) on 16 vCPUs (AMD EPYC), summing to 8.8 min.", "r²SCAN relaxation, 2 runs (spin-polarised): 24 s (12 atoms, 120 k-points, 4 steps) and 6.0 min (24 atoms, 72 k-points, 6 steps) on 16 vCPUs.", "r²SCAN single point, 4 runs (spin-polarised, light settings): from 43 s to 54 s (both of those: 24 atoms, 48 k-points) on 16 vCPUs (AMD EPYC), summing to 3.3 min.", "r²SCAN single point with band energies (24 atoms, 144 k-points, bands at 100 k-points, spin-polarised): 1.8 min on 16 vCPUs (AMD EPYC).", "Together these used 5.5 vCPU-hours."]}}